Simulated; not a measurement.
{"formula": "CaRh4P3", "space_group": "P4/mmm", "property": "electric field gradients and quadrupole couplings", "method": {"name": "r²SCAN", "program": "dft", "known_error": "In our tests on 74 crystals, 83 quadrupole couplings of various elements lay typically 10% from the measured ones, and within 25% four times in five, though small ones can be far off."}, "notes": ["The gradients are for atoms at rest. Vzz is the tensor's principal value of largest size. A coupling is the size of eQVzz/h, for the isotope's tabulated quadrupole moment Q (Stone, IAEA, INDC(NDS)-0833, 2021). A site's number counts its element's sites in the structure's order."], "caution": "Some of these results are doubtful; see the notes after them.", "values": {"sites": {"Ca": {"Vzz_1e21_V_per_m2": -1.13, "asymmetry": 0.0, "Vzz_axis": "along c", "isotope": "43Ca", "quadrupole_coupling_size_MHz": 1.12, "highest_NQR_line_MHz": 0.239}, "Rh": {"Vzz_1e21_V_per_m2": 1.07, "asymmetry": 0.36}, "P1": {"Vzz_1e21_V_per_m2": -0.01}, "P2": {"Vzz_1e21_V_per_m2": 4.02, "asymmetry": 0.0}}}, "structure": {"cell": {"a": 3.962, "c": 7.624}, "sites": [["Ca", "1a", 0, 0, 0], ["Rh", "4i", 0, 0.5, 0.3167], ["P", "1b", 0, 0, 0.5], ["P", "2h", 0.5, 0.5, 0.1535]], "relaxed_in": "r²SCAN", "starting_structure": "a calculated one from the Alexandria database"}, "ground_state": {"method": "r²SCAN", "program": "dft", "energy_above_hull_meV_per_atom": 5, "magnetic_order": "none"}, "notes_on_the_results": {"notes": ["At Rh, P1 and P2, a coarser mesh of k-points may change the gradient by up to a quarter, or by 0.04 × 10²¹ V/m² where it is small.", "At P1 the asymmetry comes out as 0.00. Only Vzz is given as a value, and it shows only that the gradient is near zero, since in a metal so small a one may be mostly the k-mesh's noise."]}, "run_times": {"this_property": ["r²SCAN single point with electric field gradients (8 atoms, 3,388 k-points): 10 s on 16 vCPUs (AMD EPYC).", "r²SCAN single point with electric field gradients (8 atoms, 1,536 k-points): 18 s on 4 vCPUs (AMD EPYC).", "Together these used 3.9 vCPU-minutes."]}}